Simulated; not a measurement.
{"formula": "Zr4IrPd", "space_group": "P4/mcc", "property": "plasma frequency and Fermi velocity", "method": {"name": "r²SCAN", "program": "The DFT code and BoltzTraP2 26.3.1", "known_error": "In our tests on 28 metals, its plasma frequencies missed the measured ones by 13% in the median and were mostly too high, most of all in the magnets Fe and FeSn, at 1.7 and 2.6 times the measured."}, "notes": ["BoltzTraP2 interpolated the bands from 548 irreducible k-points. The sums over the Fermi surface are at 300 K, without spin–orbit coupling. The plasma frequency is Drude's, unscreened. All electrons are taken to have one mean free path λ, which isn't calculated. Correlations that make electrons heavier are left out."], "structure": {"cell": {"a": 6.589, "c": 5.587}, "sites": [["Zr", "8m", 0.1572, 0.3312, 0], ["Ir", "2a", 0, 0, 0.25], ["Pd", "2c", 0.5, 0.5, 0.25]], "relaxed_in": "r²SCAN", "starting_structure": "a calculated one from the Alexandria database"}, "values": {"plasma_frequency_eV": 2.48, "rms_fermi_velocity_1e5_m_per_s": 2.11, "resistivity_times_mean_free_path_1e-16_ohm_m2": 18.8, "lowest_plasma_frequency_eV": 2.35, "highest_plasma_frequency_eV": 2.72, "resistivity_times_mean_free_path_along_best_axis_1e-16_ohm_m2": 16.8, "resistivity_times_mean_free_path_along_worst_axis_1e-16_ohm_m2": 19.9}, "ground_state": {"method": "r²SCAN", "program": "dft", "energy_above_hull_meV_per_atom": 22, "magnetic_order": "none"}, "notes_on_the_results": {"notes": ["The plasma frequency is 2.35 eV in the ab plane and 2.72 along c, with a root mean square of 2.48. On their own k-mesh, these sums have 1.07 states per eV and atom at the Fermi level.", "The resistivity times λ is 19.9 × 10⁻¹⁶ Ω m² in the ab plane and 16.8 along c, with a harmonic mean of 18.8."]}, "run_times": {"this_property": ["r²SCAN single point with band energies (12 atoms, 180 k-points, bands at 42 k-points): 24 s on 4 vCPUs (Intel Xeon).", "r²SCAN single point with band energies, 6 runs (12 atoms, 180 k-points): from 8 s (bands at 216 k-points) to 32 s (bands at 548 k-points) on 16 vCPUs, summing to 1.9 min.", "BoltzTraP2, band interpolation and Boltzmann transport, 4 runs (12 atoms, 12 bands): from 4 s (42 irreducible k-points) to 7 s (548 irreducible k-points) on 4 vCPUs (AMD EPYC), summing to 21 s.", "Together these used 34 vCPU-minutes."]}}